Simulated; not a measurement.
{"formula": "LuPtBi", "space_group": "F-43m", "property": "sound speeds, the Debye temperature, and rough estimates of the thermal conductivity", "method": {"name": "Christoffel's equation for sound, starting from the crystal as relaxed in vdW-DF3-opt2", "program": "VASP 6.6.1", "run_in": "vdW-DF3-opt2", "by_quantity": ["Debye temperature, longitudinal speed of sound, transverse speed of sound: vdW-DF3-opt2, from the elastic constants"], "in_general": "The elastic constants, from strained cells in the ground state's own method, give the speeds and the Debye temperature. Cahill's model gives the conductivity of a glass, and Slack's formula a rough one for the crystal, with no scattering calculated and the anharmonicity guessed from Poisson's ratio. In our test on 51 measured crystals, with r²SCAN's elastic constants, Slack's was typically off by a factor of 2.6, either way. The ground state's own program gives the stresses. Our own scripts fit the elastic constants to them, and apply the published formulas."}, "structure": {"cell": {"a": 6.627}, "sites": [["Lu", "4a", 0, 0, 0], ["Pt", "4c", 0.25, 0.25, 0.25], ["Bi", "4b", 0.5, 0.5, 0.5]], "relaxed_in": "vdW-DF3-opt2", "starting_structure": "a calculated one from the Materials Project"}, "values": {"longitudinal_sound_speed_of_a_polycrystal_in_km/s": 3.41, "shear_sound_speed_of_a_polycrystal_in_km/s": 1.77, "Debye_mean_of_the_sound_speeds_in_km/s": 1.98, "highest_sound_speed_in_any_direction_in_km/s": 3.43, "lowest_sound_speed_in_any_direction_in_km/s": 1.73, "acoustic_impedance_of_a_polycrystal_in_MRayl": 45.1, "Debye_temperature_from_the_elastic_constants_in_K": 204, "least_lattice_thermal_conductivity_at_300_K_by_Cahill's_model_in_W/(m_K)": 0.45, "lattice_thermal_conductivity_at_300_K_by_Slack's_formula_in_W/(m_K)": null}, "notes_on_the_results": {"notes": ["Sound, from the elastic constants by VASP's vdW-DF3-opt2: in a polycrystal 3.41 km/s lengthwise and 1.77 in shear, from a bulk modulus of 98.7 GPa, a shear modulus of 41.5 GPa and a density of 13.21 g/cm³. Its acoustic impedance is 45.1 MRayl.", "The three waves' speeds in km/s are 3.39, 1.80 and 1.80 along a. Over all directions they range from 1.73 to 3.43.", "Debye temperature: 204 K, from a mean speed of 1.98 km/s, which is over the single crystal's directions and weights the slowest waves most.", "Cahill's model gives 0.45 W/(m K) at 300 K for the conductivity that its lattice would have as a glass, which is roughly the least that it could have.", "In vdW-DF3-opt2 it is a metal, whose electrons carry and scatter heat, so Slack's estimate is left out."]}, "run_times": {"this_calculation": ["The learned potential PET-OMat, finite-difference Hessian to precondition DFT's relaxation, 2 runs (3 atoms): 8 s each on 4 vCPUs (AMD EPYC).", "VASP, vdW-DF3-opt2 relaxation in a fixed cell for the elastic constants, 2 runs (3 atoms, 16×16×16 k-mesh, 3 steps): 7.1 to 8.9 min each on 16 vCPUs.", "Together these used 4.3 vCPU-hours."]}}